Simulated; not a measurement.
{"material": "SrHfO₃/LaScO₃ on BaZr₀.₅Ti₀.₅O₃(001)", "family": "junctions of perovskite oxides", "design": {"substrate": "BaZr0.5Ti0.5O3", "face": "001", "first": "SrHfO3", "second": "LaScO3"}, "junction": "SrHfO₃/LaScO₃ on BaZr₀.₅Ti₀.₅O₃(001)", "structure": "perovskite", "substrate": "BaZr₀.₅Ti₀.₅O₃", "face": "(001)", "method": {"program": "dft", "version": "0.2.0 for most permittivities and relaxations of superlattices", "settings": "PAW at 520 eV. Each layer is relaxed in r²SCAN as a strained bulk crystal. Its band edges are those of a dielectric-dependent hybrid, which is PBE0 with its share of exact exchange set once to the inverse of the layer's electronic permittivity in r²SCAN. r²SCAN adds the shifts from a finer k-mesh and from spin–orbit coupling. The potentials at the atoms of an r²SCAN superlattice line up the two layers, whose middles are held while the interfaces relax, and the barriers are the mean of its two interfaces'."}, "check_against_measurements": {"summary": "The barrier for holes was compared with five measured junctions (Schafranek et al., 2011; Treske et al., 2015; Baniecki et al., 2017; Kim et al., 2019; Hoffmann et al., 2026), which are too few for a verdict. Two of the five are photoemission values that their authors think 0.3 and 0.4 eV too small, and two more junctions were left out since laboratories disagree. Its mean error was 0.58 eV in a value, more than the measured values' mean size of 0.34 eV, and 0.43 eV in a change between two junctions, which beats predicting no change (0.73 eV) only through one of the five. Two barriers calculated as 1.1 eV were measured as 0.16 and 0.30 eV, and one calculated as −0.54 eV as 0.15 eV. HSE06, which hadn't been chosen beforehand, did better on the same five, with 0.37 eV in a value and 0.16 eV in a change. The barrier for electrons did worse than predicting no change, with a mean error of 1.2 eV on six junctions, whose values were derived from valence offsets and gaps, or from tunnelling fits that their authors call underestimates (Kim et al., 2017 and 2019; Cho et al., 2021). Alloys and the gaps are unchecked.", "properties": {"barrier for holes": {"bar": "missed, with too few cases, an error in a change of 0.43 eV, against a bar of 0.35 and 0.73 for predicting no change, and an error in a value of 0.58 eV, against a bar of 0.17", "least_change_taken_as_resolved": "0.75 eV"}}, "failed": {"barrier for electrons": "an error in a change of 0.83 eV, against a bar of 0.13 and 0.27 for predicting no change"}}, "warnings": "An alloy is one small ordered cell, the interfaces are undoped, and the atoms don't vibrate. Whether a layer could be grown, or would relax its strain, separate or take another structure, is untested. Each bulk layer keeps a centre of inversion, so a ferroelectric is calculated unpolarised. The superlattice's free planes can polarise. In five junctions with a titanate, barring their moves in the plane changed the r²SCAN line-up by up to 0.05 eV. Relaxed in the DFT code's r²SCAN, eleven alloys' lattice constants lay from 0.1% below to 0.8% above the interpolated ones, so an alloy's strains can be out by that much. Two B cations in equal amounts are in rock-salt order, whose gap may be far from a random alloy's. The layers share an AO plane at one interface and a BO₂ plane at the other, and the barriers are the mean of the two. Those planes leave no charge even where the cations' valences differ, so any electron gas is left out.", "definitions": "The barrier for electrons is the second layer's conduction edge less the first's, and that for holes is the first's valence edge less the second's. Of the four methods, the last is the result, and the only one that the check against measurements speaks of. The substrate only sets the lattice in the plane. Strain is positive under tension, against a lattice that in an alloy is interpolated linearly between calculated ones.", "barriers_from_the_first_layer_into_the_second_eV": {"r²SCAN": {"electrons": -0.051, "holes": -0.324}, "HSE06": {"electrons": 0.263, "holes": -0.381}, "dielectric-dependent hybrid": {"electrons": 0.124, "holes": -0.549}, "that hybrid with spin–orbit coupling": {"electrons": 0.197, "holes": -0.526}}, "calculated_alignment": "staggered (type II)", "layers": [{"material": "SrHfO₃", "is_an_ordered_model_of_an_alloy": false, "strains_along_the_cell_vectors_in_the_plane_percent": [0.31, 0.31], "principal_strains_in_the_plane_percent": [0.31, 0.31], "strain_along_the_growth_percent": -0.29, "mean_bonds_A": {"Hf–O": 2.084}, "mean_B_O_B_angles_degrees": {"in the plane": 158.4, "across the plane": 156.9}, "electronic_permittivity_r2scan": 4.08, "share_of_exact_exchange": 0.245, "orbitals_of_the_edges_r2scan": {"valence": {"O 2p": 0.98, "Hf 5p": 0.008, "Hf 4f": 0.009}, "conduction": {"O 2p": 0.022, "Hf 5d": 0.977}}, "gap_eV": {"r²SCAN": 4.774, "HSE06": 5.848, "dielectric-dependent hybrid": 6.553, "that hybrid with spin–orbit coupling": 6.438}, "structure_before_relaxing_A": {"symbols": ["O", "O", "O", "O", "O", "O", "O", "O", "O", "O", "O", "O", "Hf", "Hf", "Hf", "Hf", "Sr", "Sr", "Sr", "Sr"], "cell": [[5.798, 0.0, 0.0], [0.0, 5.798, 0.0], [0.0, 0.0, 8.158765]], "positions": [[1.30455, 1.59445, -0.203973], [4.20355, 1.30455, 0.203973], [1.59445, 4.49345, -0.203973], [4.49345, 4.20355, 0.203973], [0.289895, 0.0, 2.039691], [2.609105, 2.899, 2.039691], [1.30455, 1.59445, 4.283355], [4.20355, 1.30455, 3.875409], [1.59445, 4.49345, 4.283355], [4.49345, 4.20355, 3.875409], [-0.289895, 0.0, 6.119074], [3.188895, 2.899, 6.119074], [0.0, 0.0, 0.0], [2.899, 2.899, 0.0], [0.0, 0.0, 4.079382], [2.899, 2.899, 4.079382], [2.899, 0.0, 2.039691], [0.0, 2.899, 2.039691], [2.899, 0.0, 6.119074], [0.0, 2.899, 6.119074]]}, "structure_after_relaxing_A": {"symbols": ["O", "O", "O", "O", "O", "O", "O", "O", "O", "O", "O", "O", "Hf", "Hf", "Hf", "Hf", "Sr", "Sr", "Sr", "Sr"], "cell": [[5.798, 0.0, 0.0], [0.0, 5.798, 0.0], [0.0, 0.0, 8.14998]], "positions": [[1.27408, 1.625788, 7.849125], [4.17308, 1.273212, 0.300855], [1.62492, 4.524788, 7.849125], [4.52392, 4.172212, 0.300855], [0.408259, 0.085342, 2.037495], [2.490741, 2.984342, 2.037495], [1.27408, 1.625788, 4.375845], [4.17308, 1.273212, 3.774135], [1.62492, 4.524788, 4.375845], [4.52392, 4.172212, 3.774135], [5.389741, -0.085342, 6.112485], [3.307259, 2.813658, 6.112485], [0.0, 0.0, -0.0], [2.899, 2.899, -0.0], [0.0, -0.0, 4.07499], [2.899, 2.899, 4.07499], [2.930913, -0.144535, 2.037495], [-0.031913, 2.754465, 2.037495], [2.867087, 0.144535, 6.112485], [0.031913, 3.043535, 6.112485]]}}, {"material": "LaScO₃", "is_an_ordered_model_of_an_alloy": false, "strains_along_the_cell_vectors_in_the_plane_percent": [1.13, 1.13], "principal_strains_in_the_plane_percent": [1.13, 1.13], "strain_along_the_growth_percent": -1.01, "mean_bonds_A": {"Sc–O": 2.115}, "mean_B_O_B_angles_degrees": {"in the plane": 149.6, "across the plane": 146.1}, "electronic_permittivity_r2scan": 4.63, "share_of_exact_exchange": 0.216, "orbitals_of_the_edges_r2scan": {"valence": {"O 2p": 0.959, "La 5p": 0.011, "La 5d": 0.02, "La 4f": 0.006}, "conduction": {"O 2p": 0.021, "Sc 3d": 0.629, "La 5d": 0.095, "La 4f": 0.254}}, "gap_eV": {"r²SCAN": 4.399, "HSE06": 5.731, "dielectric-dependent hybrid": 6.128, "that hybrid with spin–orbit coupling": 6.109}, "structure_before_relaxing_A": {"symbols": ["O", "O", "O", "O", "O", "O", "O", "O", "O", "O", "O", "O", "Sc", "Sc", "Sc", "Sc", "La", "La", "La", "La"], "cell": [[5.798, 0.0, 0.0], [0.0, 5.798, 0.0], [0.0, 0.0, 8.052346]], "positions": [[1.30455, 1.59445, -0.201326], [4.20355, 1.30455, 0.201326], [1.59445, 4.49345, -0.201326], [4.49345, 4.20355, 0.201326], [0.289875, 0.0, 2.013086], [2.609125, 2.899, 2.013086], [1.30455, 1.59445, 4.227499], [4.20355, 1.30455, 3.824847], [1.59445, 4.49345, 4.227499], [4.49345, 4.20355, 3.824847], [-0.289875, 0.0, 6.039259], [3.188875, 2.899, 6.039259], [0.0, 0.0, 0.0], [2.899, 2.899, 0.0], [0.0, 0.0, 4.026173], [2.899, 2.899, 4.026173], [2.899, 0.0, 2.013086], [0.0, 2.899, 2.013086], [2.899, 0.0, 6.039259], [0.0, 2.899, 6.039259]]}, "structure_after_relaxing_A": {"symbols": ["O", "O", "O", "O", "O", "O", "O", "O", "O", "O", "O", "O", "Sc", "Sc", "Sc", "Sc", "La", "La", "La", "La"], "cell": [[5.798, 0.0, 0.0], [0.0, 5.798, 0.0], [0.0, 0.0, 8.0255]], "positions": [[1.195492, 1.712742, 7.606105], [4.094492, 1.186258, 0.419395], [1.703508, 4.611742, 7.606105], [4.602508, 4.085258, 0.419395], [0.58134, 0.191498, 2.006375], [2.31766, 3.090498, 2.006375], [1.195492, 1.712742, 4.432145], [4.094492, 1.186258, 3.593355], [1.703508, 4.611742, 4.432145], [4.602508, 4.085258, 3.593355], [5.21666, -0.191498, 6.019125], [3.48034, 2.707502, 6.019125], [0.0, -0.0, -0.0], [2.899, 2.899, -0.0], [0.0, -0.0, 4.01275], [2.899, 2.899, 4.01275], [2.948954, -0.23975, 2.006375], [-0.049954, 2.65925, 2.006375], [2.849046, 0.23975, 6.019125], [0.049954, 3.13875, 6.019125]]}}], "superlattice": {"thicknesses_A": {"LaScO₃": 22.1, "SrHfO₃": 26.5}, "atoms_held": [1, 3, 6, 8, 11, 14, 17, 20, 23, 26, 29, 31, 34, 36, 39, 42, 45, 48, 51, 53, 56, 59, 63, 66, 70, 73, 76, 79, 82, 85, 89, 92, 95, 98, 102, 105, 108, 111, 115, 118], "structure_before_relaxing_A": {"symbols": ["O", "O", "O", "O", "O", "O", "O", "O", "O", "O", "O", "O", "O", "O", "O", "O", "O", "O", "O", "O", "O", "O", "O", "O", "O", "O", "O", "O", "O", "O", "O", "O", "O", "Sc", "Sc", "Sc", "Sc", "Sc", "Sc", "Sc", "Sc", "Sc", "Sc", "Sc", "La", "La", "La", "La", "La", "La", "La", "La", "La", "La", "La", "O", "O", "O", "O", "O", "O", "O", "O", "O", "O", "O", "O", "O", "O", "O", "O", "O", "O", "O", "O", "O", "O", "O", "O", "O", "O", "O", "O", "O", "O", "O", "O", "O", "O", "O", "O", "O", "O", "O", "Hf", "Hf", "Hf", "Hf", "Hf", "Hf", "Hf", "Hf", "Hf", "Hf", "Hf", "Hf", "Hf", "Sr", "Sr", "Sr", "Sr", "Sr", "Sr", "Sr", "Sr", "Sr", "Sr", "Sr", "Sr", "Sr"], "cell": [[5.798, 0.0, 0.0], [0.0, 5.798, 0.0], [0.0, 0.0, 48.55756]], "positions": [[1.195492, 1.712742, 48.138165], [1.195492, 1.712742, 7.606105], [1.195492, 1.712742, 15.631605], [4.094492, 1.186258, 8.444895], [4.094492, 1.186258, 16.470395], [1.703508, 4.611742, 48.138165], [1.703508, 4.611742, 7.606105], [1.703508, 4.611742, 15.631605], [4.602508, 4.085258, 8.444895], [4.602508, 4.085258, 16.470395], [0.58134, 0.191498, 2.006375], [0.58134, 0.191498, 10.031875], [0.58134, 0.191498, 18.057375], [2.31766, 3.090498, 2.006375], [2.31766, 3.090498, 10.031875], [2.31766, 3.090498, 18.057375], [1.195492, 1.712742, 4.432145], [1.195492, 1.712742, 12.457645], [1.195492, 1.712742, 20.483145], [4.094492, 1.186258, 3.593355], [4.094492, 1.186258, 11.618855], [4.094492, 1.186258, 19.644355], [1.703508, 4.611742, 4.432145], [1.703508, 4.611742, 12.457645], [1.703508, 4.611742, 20.483145], [4.602508, 4.085258, 3.593355], [4.602508, 4.085258, 11.618855], [4.602508, 4.085258, 19.644355], [5.21666, 5.606502, 6.019125], [5.21666, 5.606502, 14.044625], [3.48034, 2.707502, 6.019125], [3.48034, 2.707502, 14.044625], [3.48034, 2.707502, 22.070125], [-0.0, 0.0, -0.0], [-0.0, 0.0, 8.0255], [-0.0, 0.0, 16.051], [2.899, 2.899, 8.0255], [2.899, 2.899, 16.051], [-0.0, 0.0, 4.01275], [-0.0, 0.0, 12.03825], [-0.0, 0.0, 20.06375], [2.899, 2.899, 4.01275], [2.899, 2.899, 12.03825], [2.899, 2.899, 20.06375], [2.948954, 5.55825, 2.006375], [2.948954, 5.55825, 10.031875], [2.948954, 5.55825, 18.057375], [5.748046, 2.65925, 2.006375], [5.748046, 2.65925, 10.031875], [5.748046, 2.65925, 18.057375], [2.849046, 0.23975, 6.019125], [2.849046, 0.23975, 14.044625], [0.049954, 3.13875, 6.019125], [0.049954, 3.13875, 14.044625], [0.049954, 3.13875, 22.070125], [1.27408, 1.625788, 23.806765], [1.27408, 1.625788, 31.956745], [1.27408, 1.625788, 40.106725], [4.17308, 1.273212, 24.408475], [4.17308, 1.273212, 32.558455], [4.17308, 1.273212, 40.708435], [4.17308, 1.273212, 0.300855], [1.62492, 4.524788, 23.806765], [1.62492, 4.524788, 31.956745], [1.62492, 4.524788, 40.106725], [4.52392, 4.172212, 24.408475], [4.52392, 4.172212, 32.558455], [4.52392, 4.172212, 40.708435], [4.52392, 4.172212, 0.300855], [0.408259, 0.085342, 26.145115], [0.408259, 0.085342, 34.295095], [0.408259, 0.085342, 42.445075], [2.490741, 2.984342, 26.145115], [2.490741, 2.984342, 34.295095], [2.490741, 2.984342, 42.445075], [1.27408, 1.625788, 28.483465], [1.27408, 1.625788, 36.633445], [1.27408, 1.625788, 44.783425], [4.17308, 1.273212, 27.881755], [4.17308, 1.273212, 36.031735], [4.17308, 1.273212, 44.181715], [1.62492, 4.524788, 28.483465], [1.62492, 4.524788, 36.633445], [1.62492, 4.524788, 44.783425], [4.52392, 4.172212, 27.881755], [4.52392, 4.172212, 36.031735], [4.52392, 4.172212, 44.181715], [5.389741, 5.712658, 22.070125], [5.389741, 5.712658, 30.220105], [5.389741, 5.712658, 38.370085], [5.389741, 5.712658, 46.520065], [3.307259, 2.813658, 30.220105], [3.307259, 2.813658, 38.370085], [3.307259, 2.813658, 46.520065], [-0.0, -0.0, 24.10762], [-0.0, -0.0, 32.2576], [-0.0, -0.0, 40.40758], [2.899, 2.899, 24.10762], [2.899, 2.899, 32.2576], [2.899, 2.899, 40.40758], [2.899, 2.899, 0.0], [-0.0, -0.0, 28.18261], [-0.0, -0.0, 36.33259], [-0.0, -0.0, 44.48257], [2.899, 2.899, 28.18261], [2.899, 2.899, 36.33259], [2.899, 2.899, 44.48257], [2.930913, 5.653465, 26.145115], [2.930913, 5.653465, 34.295095], [2.930913, 5.653465, 42.445075], [5.766087, 2.754465, 26.145115], [5.766087, 2.754465, 34.295095], [5.766087, 2.754465, 42.445075], [2.867087, 0.144535, 22.070125], [2.867087, 0.144535, 30.220105], [2.867087, 0.144535, 38.370085], [2.867087, 0.144535, 46.520065], [0.031913, 3.043535, 30.220105], [0.031913, 3.043535, 38.370085], [0.031913, 3.043535, 46.520065]]}, "structure_after_relaxing_A": {"symbols": ["O", "O", "O", "O", "O", "O", "O", "O", "O", "O", "O", "O", "O", "O", "O", "O", "O", "O", "O", "O", "O", "O", "O", "O", "O", "O", "O", "O", "O", "O", "O", "O", "O", "Sc", "Sc", "Sc", "Sc", "Sc", "Sc", "Sc", "Sc", "Sc", "Sc", "Sc", "La", "La", "La", "La", "La", "La", "La", "La", "La", "La", "La", "O", "O", "O", "O", "O", "O", "O", "O", "O", "O", "O", "O", "O", "O", "O", "O", "O", "O", "O", "O", "O", "O", "O", "O", "O", "O", "O", "O", "O", "O", "O", "O", "O", "O", "O", "O", "O", "O", "O", "Hf", "Hf", "Hf", "Hf", "Hf", "Hf", "Hf", "Hf", "Hf", "Hf", "Hf", "Hf", "Hf", "Sr", "Sr", "Sr", "Sr", "Sr", "Sr", "Sr", "Sr", "Sr", "Sr", "Sr", "Sr", "Sr"], "cell": [[5.798, 0.0, 0.0], [0.0, 5.798, 0.0], [0.0, 0.0, 48.55756]], "positions": [[1.21472, 1.723359, 48.270618], [1.195492, 1.712742, 7.606105], [1.192432, 1.712502, 15.625463], [4.094492, 1.186258, 8.444895], [4.088777, 1.18039, 16.469335], [1.719935, 4.601924, 48.270988], [1.703508, 4.611742, 7.606105], [1.70223, 4.611704, 15.630593], [4.602508, 4.085258, 8.444895], [4.600217, 4.085711, 16.478552], [0.559246, 0.187871, 2.015697], [0.58134, 0.191498, 10.031875], [0.576234, 0.191871, 18.053653], [2.348298, 3.066394, 2.006431], [2.31766, 3.090498, 10.031875], [2.324454, 3.074924, 18.049124], [1.195064, 1.720938, 4.425681], [1.195492, 1.712742, 12.457645], [1.150659, 1.727842, 20.44366], [4.094243, 1.193078, 3.595736], [4.094492, 1.186258, 11.618855], [4.094256, 1.196971, 19.647047], [1.712423, 4.619772, 4.419224], [1.703508, 4.611742, 12.457645], [1.617745, 4.533311, 20.431278], [4.604737, 4.084573, 3.598625], [4.602508, 4.085258, 11.618855], [4.574737, 4.087709, 19.686139], [5.217136, 5.605563, 6.019935], [5.21666, 5.606502, 14.044625], [3.480753, 2.708199, 6.020806], [3.48034, 2.707502, 14.044625], [3.430636, 2.791037, 22.108472], [0.026589, -0.00635, -0.034554], [0.0, 0.0, 8.0255], [-0.00279, 0.002039, 16.051478], [2.899, 2.899, 8.0255], [2.89693, 2.89703, 16.051422], [-0.00473, 0.000234, 4.009916], [0.0, 0.0, 12.03825], [0.004157, -0.00231, 20.055735], [2.907818, 2.906991, 4.025612], [2.899, 2.899, 12.03825], [2.865703, 2.882657, 20.055682], [2.930064, 5.587487, 2.004692], [2.948954, 5.55825, 10.031875], [2.94495, 5.557127, 18.064366], [5.74662, 2.65504, 2.003018], [5.748046, 2.65925, 10.031875], [5.74167, 2.664339, 18.07166], [2.849176, 0.240256, 6.021424], [2.849046, 0.23975, 14.044625], [0.051881, 3.139091, 6.020035], [0.049954, 3.13875, 14.044625], [0.035545, 3.134708, 21.979879], [1.219719, 1.679467, 23.737711], [1.27408, 1.625788, 31.956745], [1.273495, 1.626753, 40.103467], [4.148042, 1.263271, 24.448531], [4.17308, 1.273212, 32.558455], [4.171137, 1.273665, 40.704796], [4.124495, 1.265815, 0.429355], [1.602038, 4.515834, 23.765397], [1.62492, 4.524788, 31.956745], [1.625246, 4.525413, 40.104704], [4.526562, 4.16452, 24.439914], [4.52392, 4.172212, 32.558455], [4.523082, 4.171536, 40.705313], [4.538653, 4.130679, 0.428419], [0.427742, 0.101559, 26.141717], [0.408259, 0.085342, 34.295095], [0.407842, 0.089123, 42.444141], [2.477976, 2.985748, 26.143188], [2.490741, 2.984342, 34.295095], [2.487154, 2.983757, 42.442244], [1.276449, 1.626733, 28.488783], [1.27408, 1.625788, 36.633445], [1.274191, 1.633559, 44.786013], [4.17694, 1.277176, 27.881574], [4.17308, 1.273212, 36.031735], [4.170889, 1.279572, 44.17301], [1.625676, 4.526016, 28.481545], [1.62492, 4.524788, 36.633445], [1.627773, 4.527447, 44.781589], [4.520937, 4.178675, 27.876052], [4.52392, 4.172212, 36.031735], [4.519327, 4.175493, 44.169152], [5.331182, 5.624961, 22.110081], [5.391271, 5.712812, 30.217617], [5.389741, 5.712658, 38.370085], [5.369438, 5.690679, 46.510136], [3.308279, 2.816819, 30.218404], [3.307259, 2.813658, 38.370085], [3.327996, 2.803989, 46.520348], [-0.023625, 0.018903, 24.103299], [0.0, 0.0, 32.2576], [0.00036, 0.000293, 40.412888], [2.907577, 2.905206, 24.103304], [2.899, 2.899, 32.2576], [2.898449, 2.899364, 40.404679], [2.869698, 2.899655, -0.035427], [0.003419, 0.001001, 28.181654], [0.0, 0.0, 36.33259], [-0.006837, 0.007155, 44.499046], [2.897861, 2.896572, 28.18267], [2.899, 2.899, 36.33259], [2.899444, 2.904058, 44.468679], [2.932847, 5.641138, 26.16816], [2.930913, 5.653465, 34.295095], [2.928296, 5.655945, 42.442081], [5.764026, 2.753958, 26.156194], [5.766087, 2.754465, 34.295095], [5.764393, 2.753825, 42.442829], [2.848624, 0.1807, 22.009109], [2.868595, 0.142984, 30.225075], [2.867087, 0.144535, 38.370085], [2.868507, 0.154882, 46.497421], [0.032047, 3.043654, 30.225133], [0.031913, 3.043535, 38.370085], [0.0359, 3.07514, 46.503255]]}}, "run_times": ["r²SCAN relaxation of a strained layer in the DFT code, 4 runs (20 atoms): 30 to 76 s each on 16 vCPUs (AMD EPYC, Intel Xeon).", "r²SCAN bands and permittivity of a strained layer in the DFT code, 2 runs (20 atoms): 100 to 138 s each on 16 vCPUs (AMD EPYC).", "r²SCAN, HSE06, dielectric-dependent hybrid and spin–orbit levels of a strained layer in the DFT code, 2 runs (20 atoms): 248 to 421 s each on 16 vCPUs (AMD EPYC, Intel Xeon).", "r²SCAN relaxation of the superlattice (120 atoms): 263 s on 16 vCPUs (AMD EPYC)."]}